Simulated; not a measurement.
{"formula": "CuZn2SbSe4", "space_group": "I-42m", "property": "band gap", "method": {"name": "HSE06, without phonons or spin–orbit coupling, but for the values that name the coupling", "program": "dft", "known_error": "In our tests on 80 compounds of Cu or Ag, HSE06 missed the measured gap by 0.35 eV on average, and was usually too narrow."}, "notes": ["HSE06's band edges were sought on its k-mesh, at points where the ground state's bands lie at or near their edges, and where its own levels pointed to a narrower gap. So a place that symmetry doesn't fix is usually taken from those bands, and is only rough.", "The change that spin–orbit coupling makes to the gap is from HSE06 made self-consistent with it.", "Coordinates of k are in the reciprocal axes of the conventional cell."], "structure": {"cell": {"a": 5.808, "c": 11.644}, "sites": [["Cu", "2a", 0, 0, 0], ["Zn", "4d", 0, 0.5, 0.25], ["Sb", "2b", 0, 0, 0.5], ["Se", "8i", 0.2212, 0.2212, 0.1343]], "relaxed_in": "r²SCAN+rVV10", "starting_structure": "a calculated one from the Alexandria database"}, "values": {"band_gap_eV": 0.96, "gap_type": "indirect", "valence_top_at": "near k = (0.34, 0, 0)", "conduction_bottom_at": "near k = (0, 0, 0.67)", "least_direct_gap_eV": 1.65, "least_direct_gap_at": "near k = (0.42, 0, 0)", "band_gap_with_spin_orbit_eV": 0.85, "least_direct_gap_with_spin_orbit_eV": 1.5}, "ground_state": {"method": "r²SCAN+rVV10", "program": "dft", "energy_above_hull_meV_per_atom": 135, "band_gap_eV": 0.6, "band_gap_with_spin_orbit_eV": 0.5, "magnetic_order": "none"}, "run_times": {"this_property": ["HSE06 single point with band energies, 2 runs (8 atoms): 9 s (16 k-points, bands at 3 k-points) and 24 s (75 k-points, bands at 7 k-points) on 16 vCPUs (AMD EPYC).", "HSE06 single point (8 atoms, 75 k-points): 17 s on 16 vCPUs (AMD EPYC).", "HSE06+SOC single point with band energies (8 atoms, 16 k-points, bands at 3 k-points): 74 s on 16 vCPUs (AMD EPYC).", "Together these used 33 vCPU-minutes."]}}